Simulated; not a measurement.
{"formula": "Mn2FeGe5", "space_group": "P-4n2", "property": "orbital make-up of the electronic states", "method": {"name": "r²SCAN, with Löwdin's projections of the states", "program": "our DFT code", "known_error": "In our tests on 61 crystals, our DFT code and VASP agreed within 0.05 eV on a centre and 1 point on a share nine times in ten, but another choice of orbitals often changes a share by 10 to 60% of itself, and typically moves a centre by 0.1 eV, or by 0.3 for an early metal's d and 0.7 for a metal's p."}, "notes": ["Our DFT code projects the states on free atoms' orbitals, made orthogonal by Löwdin's method, and our own script averages over energy, so counts and shares are approximate.", "A shell's centre is the mean energy of the middle 80% of its filled states, over all its element's atoms, and its marks are the means around their 10% and 90% points. Its count includes its share of the bonds, so a formally empty shell has one too.", "Energies are from the Fermi level, and states are counted down to −12 eV, or −17 for Ge 4s and Ge 4p. A shell may have gaps between its marks, so its centre is a mean and needn't be a level. Weight in a distant band can pull a mark far out, and the centre too.", "Densities of states are of both spins, and are converged to about 5%, except beside narrow peaks and in dips. Those at the Fermi level are averaged over about 0.1 eV, so beside a steep edge they take in its tail.", "The rest of the states lies in shells that aren't named, such as most elements' outer s, or in no orbital, as between the atoms. Most metals' empty p shells aren't projected on, so their neighbours' counts and shares take in part of that weight.", "The remaining notes are on the crystal's structure and ground state.", "r²SCAN puts the magnetic metals Cr, Fe and Co too low in energy beside many of their compounds, so one that has been made can seem unstable, most of all where that element is among its competing phases.", "r²SCAN can give a metal moments that are too large, or that the real one lacks, and can choose the wrong order."], "structure": {"cell": {"a": 5.753, "c": 13.987}, "sites": [["Mn", "2a", 0, 0, 0], ["Mn", "2c", 0, 0.5, 0.25], ["Mn", "4e", 0, 0, 0.33], ["Fe", "4h", 0, 0.5, 0.5865], ["Ge", "4f", 0.3241, 0.1759, 0.25], ["Ge", "8i", 0.1604, 0.2704, 0.4485], ["Ge", "8i", 0.1638, 0.8041, 0.1507]], "relaxed_in": "r²SCAN", "starting_structure": "a calculated one from the Materials Project"}, "values": {"filled_shells": {"Mn 3d": {"electrons_per_atom": 5.9, "centre_eV": -2.51, "lower_mark_eV": -4.7, "upper_mark_eV": -0.8}, "Fe 3d": {"electrons_per_atom": 6.9, "centre_eV": -2.75, "lower_mark_eV": -4.8, "upper_mark_eV": -1.0}, "Ge 4s": {"electrons_per_atom": 1.5, "centre_eV": -8.93, "lower_mark_eV": -12.3, "upper_mark_eV": -3.6}, "Ge 4p": {"electrons_per_atom": 2.7, "centre_eV": -4.35, "lower_mark_eV": -9.9, "upper_mark_eV": -1.5}}, "states_at_the_fermi_level_per_eV_per_atom": 0.031, "mean_states_per_eV_per_atom_in_ranges_from_the_fermi_level": {"−1.5 to 0 eV": 0.49, "−0.3 to 0 eV": 0.084, "0 to 0.3 eV": 0.24, "0 to 1.5 eV": 0.65}, "shares_at_the_fermi_level_percent": {"Mn 3d": 40, "Ge 4p": 26, "Fe 3d": 21, "Ge 4s": 10, "the rest": 4}, "states_at_the_fermi_level_per_eV_per_atom_of_its_element": {"Mn 3d": 0.049, "Fe 3d": 0.051, "Ge 4s": 0.005, "Ge 4p": 0.013}}, "ground_state": {"method": "r²SCAN", "program": "our DFT code", "energy_above_hull_meV_per_atom": 165, "magnetic_order": "ferrimagnetic"}, "notes_on_the_results": {"notes": ["Within 1.5 eV of the Fermi level the density of states, per eV and atom and averaged over about 0.1 eV, is highest (0.86) at +1.40 eV. Within 1.5 eV of the Fermi level it is lowest (0.027) at −0.05 eV."]}, "run_times": {"this_property": ["Our DFT code, r²SCAN single point with density of states (32 atoms, 75 k-points, 720-point k-mesh for the density of states, spin-polarised): 6.5 min on 16 vCPUs (AMD EPYC)."]}}